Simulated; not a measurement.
{"formula": "LaWN3", "space_group": "Amm2", "property": "band gap", "method": {"name": "HSE06, without phonons or spin–orbit coupling, but for the values that name the coupling", "program": "dft", "known_error": "In our tests HSE06 closed several narrow gaps, of up to 0.3 eV, and an optical one of 0.75 eV. A zero can also be false where the real crystal has a lower symmetry."}, "notes": ["The calculation keeps the crystal's symmetry, so it could miss a gap that needs orbitals or charges to order, or atoms to pair."], "caution": "The crystal's structure or ground state is in some doubt; see the notes after the results.", "values": {"band_gap_eV": 0.0, "band_gap_with_spin_orbit_eV": 0.0}, "measured": ["Measured on LaWN3 (R3c): band gap 1.2 eV (powder)."], "structure": {"cell": {"a": 3.941, "b": 7.826, "c": 8.579}, "sites": [["La", "2a", 0, 0, 0], ["La", "2a", 0, 0, 0.4813], ["W", "4e", 0.5, 0.2434, 0.7283], ["N", "2b", 0.5, 0, 0.215], ["N", "2b", 0.5, 0, 0.6547], ["N", "4d", 0, 0.2458, 0.685], ["N", "4e", 0.5, 0.2177, 0.9365]], "relaxed_in": "r²SCAN", "starting_structure": "a calculated one from the Materials Project"}, "ground_state": {"method": "r²SCAN", "program": "dft", "energy_above_hull_meV_per_atom": 15, "band_gap_eV": 0.0, "band_gap_with_spin_orbit_eV": 0.0, "magnetic_order": "none"}, "notes_on_the_results": {"notes": ["The valence and conduction bands overlap, by at least 0.03 eV.", "When HSE06 is made self-consistent with spin–orbit coupling, any gap is still under 0.05 eV.", "The remaining notes are on the crystal's structure and ground state.", "The crystal lies 15 meV per atom above another structure of this formula, one from the Materials Project in space group R3c.", "The ground state's bands, in r²SCAN, touch or overlap only slightly, and that functional can close a real gap."]}, "run_times": {"this_property": ["HSE06 single point with band energies (10 atoms, 128 k-points, bands at 8 k-points): 25 s on 16 vCPUs (AMD EPYC).", "HSE06 single point (10 atoms, 128 k-points): 20 s on 16 vCPUs (AMD EPYC).", "HSE06+SOC single point (10 atoms, 128 k-points): 2.5 min on 16 vCPUs (AMD EPYC).", "Together these used 53 vCPU-minutes."]}}